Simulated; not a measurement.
{"material": "amorphous B₆₇Si₃₃ oxynitride with 26% N", "nominal_atomic_percent": {"B": 27.09, "N": 15.49, "O": 44.08, "Si": 13.34}, "how_its_cells_were_made": "The learned potential PET-MAD-S 1.6 cooled 6 melts of about 103 atoms (starting temperature 3800 to 4400 K) at 110 to 120 K/ps, with its pressure corrected to DFT's, to 45% of their starting temperature, and then to 300 K in a few ps. VASP, in r²SCAN+rVV10 without spin, then relaxed each glass's atoms and volume at 0 K. Springs kept the hot anions from pairing. So fast a quench leaves more disorder than a real glass has, and the composition may really crystallise or unmix.", "caution": "Some of these results are doubtful; see the notes after them.", "cell": "Number 5 of 6. One cell's values scatter about the glass's.", "atoms_in_the_cell": {"B": 28, "N": 16, "O": 46, "Si": 14}, "structure": {"method": "A learned potential's quench, last relaxed in r²SCAN+rVV10 by our DFT code.", "cubic_cell_side_angstrom": 10.741, "positions_angstrom": {"B": [[3.27, 0.97, 0.19], [10.19, 8.41, 3.43], [3.09, 7.68, 6.34], [0.95, 0.88, 10.01], [1.76, 10.1, 1.24], [6.37, 6.96, 2.03], [10.54, 3.48, 0.32], [4.33, 0.24, 8.92], [3.2, 3.76, 6.23], [1.01, 5.66, 10.73], [4.5, 4.6, 1.41], [2.47, 10.16, 6.41], [3.98, 4.1, 3.67], [2.14, 5.53, 4.86], [8.48, 4.42, 0.08], [7.39, 1.42, 1.5], [5.94, 3.18, 2.65], [3.95, 5.96, 6.48], [10.64, 4.92, 3.72], [2.89, 8.94, 9.41], [3.19, 5.06, 10.18], [0.22, 6.89, 5.32], [7.29, 10.73, 5.48], [1.75, 1.66, 6.4], [4.77, 10.69, 5.12], [8.49, 3.73, 6.36], [10.4, 2.65, 2.53], [8.44, 5.46, 2.51]], "N": [[2.5, 2.78, 7.01], [7.1, 2.37, 2.63], [7.29, 6.28, 2.59], [2.99, 6.45, 5.5], [9.66, 1.79, 3.36], [2.84, 4.08, 4.73], [1.92, 0.44, 0.26], [5.94, 10.53, 5.87], [2.12, 8.76, 6.49], [7.85, 0.41, 4.26], [0.33, 6.8, 6.79], [0.78, 5.76, 4.54], [0.46, 3.7, 3.2], [4.27, 7.2, 7.13], [5.7, 0.31, 8.61], [7.95, 10.31, 9.09]], "O": [[9.34, 5.32, 3.55], [10.4, 7.96, 4.71], [6.64, 8.55, 7.49], [9.15, 5.81, 8.38], [10.06, 7.62, 2.33], [9.43, 8.72, 10.6], [2.45, 10.16, 2.44], [1.13, 1.93, 5.23], [5.37, 7.64, 1.54], [6.82, 1.5, 0.27], [4.08, 1.07, 1.29], [1.65, 0.41, 6.94], [0.04, 6.56, 0.16], [1.16, 2.08, 9.31], [9.47, 3.68, 10.22], [6.51, 5.97, 7.84], [2.63, 1.96, 3.16], [8.26, 0.34, 1.66], [3.51, 9.89, 8.62], [3.67, 4.79, 2.53], [4.28, 5.22, 0.24], [3.5, 8.65, 10.64], [2.22, 6.02, 10.26], [8.73, 4.69, 1.4], [8.09, 10.62, 6.59], [10.5, 2.42, 1.19], [10.53, 0.25, 9.8], [4.7, 0.28, 3.74], [5.93, 9.8, 0.26], [1.76, 8.29, 9.0], [7.95, 3.11, 5.26], [3.09, 3.97, 9.39], [5.14, 3.42, 3.81], [9.72, 4.36, 6.29], [3.83, 1.25, 9.72], [7.43, 4.85, 10.06], [10.1, 9.76, 3.24], [5.55, 3.77, 1.49], [0.86, 4.34, 0.35], [7.76, 3.77, 7.51], [1.02, 9.0, 0.99], [10.26, 9.09, 8.05], [3.5, 10.62, 5.68], [5.55, 7.51, 9.64], [0.79, 4.47, 8.21], [4.09, 4.64, 6.79]], "Si": [[6.83, 10.19, 7.58], [5.1, 8.44, 0.12], [1.67, 2.88, 4.05], [10.51, 8.02, 0.8], [0.84, 8.28, 7.61], [5.74, 7.38, 8.04], [3.49, 0.63, 2.75], [1.88, 3.3, 8.55], [9.04, 0.19, 3.09], [7.69, 5.09, 8.47], [6.69, 0.18, 10.03], [8.1, 2.09, 4.04], [10.39, 5.35, 7.44], [9.51, 9.8, 9.35]]}}, "density": {"method": "The volume that VASP's r²SCAN+rVV10 gave after the learned potential's quench.", "known_error": "It was 4% from the measured density (root mean square) in 45 oxide glasses and dense films.", "g_per_cm3": 2.22}, "thermal_conductivity": {"method": "Calculated by the harmonic theory of Allen and Feldman, in r²SCAN+rVV10 without spin, by our plane-wave PAW DFT code. That relaxed the cell's atoms again at its volume, to 0.003 eV/Å, and found its force constants by perturbation theory, at 500 eV and Γ. They were interpolated to 4×4×4 wavevectors, with the long-ranged forces of the Born charges. A mode's diffusivity sums its couplings to the others by the heat flux, and we gave that sum's delta function a Gaussian's standard deviation of 2 meV, which is four spacings of the lower half of the modes. The modes have Bose–Einstein statistics, and the structure is frozen at every temperature. Anharmonicity, the long free paths of sound waves, any electrons' heat and a film's interfaces are left out.", "known_error": "It usually reads low, and it failed its check on films. For about 55 bulk oxide glasses at room temperature, it gave a median 0.8 of the measured value, and 0.65 to 1.1 for eight in ten. About a quarter of those were measured as diffusivities, which we multiplied by our own heat capacities. For 19 oxide and nitride films the median was 0.8 too, but that range was 0.5 to 1.6, and it predicted the changes between one laboratory's films no better than assuming none. In–Zn and In–Ga–Zn oxides read 0.45 to 0.75, and no oxide of Hf or Zr could be checked. Other temperatures are nearly unchecked, and the cold values can be much lower still, as Si₃N₄'s was at 100 K.", "at_300_k_w_per_m_k": 0.821, "along_x_y_and_z_at_300_k_w_per_m_k": [0.805, 0.839, 0.819], "by_temperature_w_per_m_k": {"100 K": 0.356, "150 K": 0.514, "200 K": 0.639, "250 K": 0.739, "300 K": 0.821, "400 K": 0.944, "500 K": 1.03, "600 K": 1.09}}, "dielectric_response": {"method": "Perturbation theory in r²SCAN+rVV10 by our DFT code, on a shifted 2×2×2 mesh, with the ions' part from the harmonic modes at Γ. One soft mode can dominate that part in a cell.", "known_error": "These weren't themselves checked against measurements. In 356 oxide cells both constants were a median 2% above those of a method in VASP, whose static constant erred by about 25% against measured oxides. That one was 1.6 to 1.8 times too high for five of nine films with much La or Zr, and only 0.4 to 0.6 of the four highest measured constants, those of Nb₂O₅, SrTa₂O₆, LaLuO₃ and a bismuth borate.", "electronic_dielectric_constant": 2.58, "static_dielectric_constant": 4.43, "mean_born_charges_e": {"B": 2.17, "N": -1.95, "O": -1.65, "Si": 3.31}}, "notes_on_the_results": {"caution": ["In this cell, as last relaxed in r²SCAN+rVV10 by our DFT code, boron has only two neighbours within 2 Å at 1 of 28 sites. The learned potential's fast quench often leaves such atoms, which a real glass needn't have. In r²SCAN+rVV10, cells with them typically have a harmonic mode at 1,800 to 2,100 cm⁻¹, which cells without them lack."]}, "run_times": ["r²SCAN+rVV10 relaxation, perturbation theory with a field and Allen–Feldman sums in our DFT code (104 atoms): 369 s on 16 vCPUs (AMD EPYC)."]}